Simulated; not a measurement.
{"defect": "interstitial O", "place": "0.0 Å into the amorphous HfO₂ from interface 1, amorphous In₂O₃ under amorphous HfO₂", "stack": "amorphous HfO₂ on amorphous In₂O₃", "series": ["interstitial O in a stack of amorphous HfO₂ on amorphous In₂O₃, by its depth at interface 1, amorphous In₂O₃ under amorphous HfO₂"], "model": "The clean cell has 250 atoms and is 11.0 × 11.0 Å in the plane. It repeats 14 Å of amorphous In₂O₃ and 12 Å of amorphous HfO₂, with no vacuum. The periodic stack has 14 Å of amorphous In₂O₃ and 12 Å of amorphous HfO₂, with two abrupt interfaces and no hydrogen. Both glasses were melted and quenched together, with walls to keep their cations from mixing, on the learned potential NEP89, and then annealed on the learned potential PET-MAD, while a restraint kept the layers from polarising along the normal. This one was chosen from 8 that r²SCAN relaxed, by their energies, gaps, built-in fields and odd coordinations. r²SCAN aged it by keeping whichever of 420 local disturbances lowered it without ordering the glass further, and relaxed its atoms and its period at a fixed area. It is one model of many possible local structures.", "method": "Plane-wave PAW DFT in our DFT code, with waves that fade out about a cutoff of 510 eV and end at 561, the one k-point (¼, ¼, ¼) and 0.01 eV of Gaussian smearing. The meta-GGA r²SCAN and the screened hybrid HSE06 each relaxed all the atoms, at a fixed lattice. The learned potential PET-MAD, which knows no charge, relaxed 76 starts near this site and proposed 32 forms. Rough neutral single points, and then the relaxed states' orbitals, suggested which charges could be stable with the Fermi level between about -0.3 and 3.6 eV on HSE06's scale below. No charge past ±4 was tried, nor past ±2 in a cell that differs from the clean one only by an O atom or an added H. r²SCAN relaxed the likeliest forms, and some that were built by rule, with the charge +2, +1, 0, −1 or −2. In each charge that it held, it also relaxed any new form among the lowest two that another learned potential found from those forms and 32 or more distortions. That search had two rounds, whose starts and forms are counted together, repeats included. The second had more and other distortions, and handed up to twice as many forms to r²SCAN. HSE06 relaxed the lowest of them and further starts, with the charge +2, +1, 0, −1 or −2. Each charge's lowest state was then solved again, in every functional, with a free spin and a search for lower electronic states. A charge counts only if it stays at the defect. Its periodic images are removed by this study's own solution of Komsa and Pasquarello's model, with a Gaussian charge and a fitted dipole between layers of calculated permittivity, lined up at the far atoms. As a check, HSE06 relaxed each state again in a cell of twice the area, without that search. A layer's band edges are calculated apart, in the same functional on a k-mesh, and lined up by the potential at its inner atoms. They are the bulk material's, and lack a thin layer's confinement, though a monolayer's are those of the lone sheet. A crystal's have r²SCAN's shift from spin–orbit coupling, which nothing else has, and a glass's lie in the tails of its bands. No energy has vibrations or temperature.", "known_errors": "Against 10 measured levels of dangling bonds at Si and SiC under SiO₂, HSE06 was 0.58 eV off on average (28% of the gap). That failed our check, as it did no better between like cases than predicting no change. On Si its +1/0 levels were on average 0.31 eV too low (28%), and its 0/−1 levels 0.13 eV too high (12%). On SiC those of a C adatom over a second-layer C, which may not be the measured centre, were 2.01 eV too high (62%). Against 46 measured levels of main-group defects in bulk crystals, placed in the middle of such stacks' channels, HSE06 gave a value for 43, and was 0.13 eV off on average (7% of the gap). That missed our marks, but beat predicting no change between like cases. Against 24 measured levels of transition metals placed likewise, HSE06 was 0.18 eV off on average (13% of the gap). That passed our check. Against 9 measured levels in insulators, which are less surely assigned, HSE06 gave a value for 7, and was 0.54 eV off on average (8% of the insulator's calculated gap), mostly too low. That missed our marks, but beat predicting no change between like cases. Against 36 measured valence offsets at insulators, HSE06 was 0.73 eV off on average (36% of their size), mostly too low. That missed our marks, but beat predicting no change between like cases. HSE06's isotropic hyperfine couplings were a median of 22% from 9 measured ones. That missed our marks, but beat predicting no change between like cases. A 4×4 k-mesh moved r²SCAN's formation energies of seven defects by up to 0.03 eV (about 1%) in a stack on Si that is 12 Å wide, and a Si vacancy's by 0.18 eV (about 5%) in one of 11 Å. The search for forms had one round unless the method says two, and it can miss a lower one, above all in a glass. After one round, a harder search put some charge over 0.1 eV lower in r²SCAN in 18 of 70 random defects, by 0.55 eV on average (19% of those formation energies) and up to 1.3. After two, a third round did so in 8 of 50 others, by 0.47 eV on average (23% of those formation energies) and up to 1.0. A state with fewer than two unpaired electrons had our DFT code's light search for lower electronic states, and its standard one lowered none of 180 such states. In 139 defects, VASP's r²SCAN levels on the same structures differed by 0.02 eV on average (0.8% of the first layer's HSE06 gap).", "notes": ["In charge +1, 0 and −2 the atoms ended in different forms in HSE06 and r²SCAN, so part of their difference is one of structure.", "In a cell of twice the area, charge +2 relaxed to other bonds, which is part of its change there.", "In HSE06's charge −1 the atoms that have moved or rebonded reach nearly or right across the cell, so that form may need its own periodic images. ", "The defect may have further levels in its own layer's wider gap, since a charge whose orbital lies in the bands of amorphous In₂O₃ can't be kept on it here.", "At a level outside the gap of amorphous In₂O₃, one of the two charges would in time give its carrier to those bands. It stays at the defect here, since this thin cell's gap is wider or its own atoms hold it.", "In the cell of twice the area, the stack rearranged far from the defect in charge +1, 0 and −2, so that gives no check."], "conventions": "Edges, levels and orbitals count from each functional's own valence edge of amorphous In₂O₃, where that layer comes nearest to the defect. A formation energy has the Fermi level there, and exchanges atoms with O₂ molecules. Atoms keep their numbers in the clean stack. The near atoms' places count from the defect's centre, with z across the layers. Each is at its periodic image nearest that, so a bond may cross the cell's edge. An IAO charge is an atom's charge in our DFT code's intrinsic atomic orbitals. A distortion includes any shift of whole layers against each other, which so small a cell can exaggerate.", "band_edges_eV": {"HSE06": {"amorphous In₂O₃": {"valence": 0.0, "conduction": 2.04}, "amorphous HfO₂": {"valence": -0.3, "conduction": 5.26}}, "HISS": {"amorphous In₂O₃": {"valence": 0.0, "conduction": 2.96}, "amorphous HfO₂": {"valence": -0.32, "conduction": 6.04}}, "TASK": {"amorphous In₂O₃": {"valence": 0.0, "conduction": 2.02}, "amorphous HfO₂": {"valence": -0.3, "conduction": 5.02}}, "r²SCAN": {"amorphous In₂O₃": {"valence": 0.0, "conduction": 1.12}, "amorphous HfO₂": {"valence": -0.3, "conduction": 4.15}}}, "lowest held charges as the Fermi level rises through the gap of amorphous In₂O₃": {"HSE06": ["+2", "+1", "0", "−2"], "HISS": ["+2", "+1", "0", "−2"], "TASK": ["+1", "0", "−2"], "r²SCAN": ["+2", "+1", "0", "−2"]}, "charge_transition_levels": [{"charges": "+2/+1", "eV": {"HSE06": 0.94, "HISS": 1.34, "TASK": -0.23, "r²SCAN": 0.1}, "against amorphous In₂O₃": {"in the gap": ["HSE06", "HISS", "r²SCAN"], "under the valence edge": ["TASK"]}, "in_HSE06": {"both_charges_can_be_the_lowest": true, "note": "The two charges differ in their bonds, so the distortion and any relaxation energy include that rebonding, which may have a barrier.", "from the edges of amorphous In₂O₃, eV": {"over_valence": 0.94, "under_conduction": 1.1}, "from the edges of amorphous HfO₂, eV": {"over_valence": 1.24, "under_conduction": 4.32}}}, {"charges": "+1/0", "eV": {"HSE06": 1.01, "HISS": 1.43, "TASK": 0.35, "r²SCAN": 0.23}, "against amorphous In₂O₃": {"in the gap": ["HSE06", "HISS", "TASK", "r²SCAN"]}, "in_HSE06": {"both_charges_can_be_the_lowest": true, "note": "The two charges differ in their bonds, so the distortion and any relaxation energy include that rebonding, which may have a barrier.", "from the edges of amorphous In₂O₃, eV": {"over_valence": 1.01, "under_conduction": 1.03}, "from the edges of amorphous HfO₂, eV": {"over_valence": 1.3, "under_conduction": 4.25}, "at the fixed atoms of charge +1": {"vertical_level_eV": 2.79, "relaxation_energy_eV": 1.78}}}, {"charges": "0/−1", "eV": {"HSE06": 2.34, "HISS": 2.92, "TASK": 1.34, "r²SCAN": 1.29}, "against amorphous In₂O₃": {"over the conduction edge": ["HSE06", "r²SCAN"], "in the gap": ["HISS", "TASK"]}, "in_HSE06": {"both_charges_can_be_the_lowest": false, "note": "The two charges differ in their bonds, so the distortion and any relaxation energy include that rebonding, which may have a barrier.", "from the edges of amorphous In₂O₃, eV": {"over_valence": 2.34, "under_conduction": -0.3}, "from the edges of amorphous HfO₂, eV": {"over_valence": 2.64, "under_conduction": 2.92}}}, {"charges": "0/−2", "eV": {"HSE06": 1.86, "HISS": 2.37, "TASK": 1.03, "r²SCAN": 0.99}, "against amorphous In₂O₃": {"in the gap": ["HSE06", "HISS", "TASK", "r²SCAN"]}, "in_HSE06": {"both_charges_can_be_the_lowest": true, "note": "The two charges differ in their bonds, so the distortion and any relaxation energy include that rebonding, which may have a barrier.", "from the edges of amorphous In₂O₃, eV": {"over_valence": 1.86, "under_conduction": 0.18}, "from the edges of amorphous HfO₂, eV": {"over_valence": 2.16, "under_conduction": 3.4}}}, {"charges": "−1/−2", "eV": {"HSE06": 1.38, "HISS": 1.81, "TASK": 0.72, "r²SCAN": 0.69}, "against amorphous In₂O₃": {"in the gap": ["HSE06", "HISS", "TASK", "r²SCAN"]}, "in_HSE06": {"both_charges_can_be_the_lowest": false, "note": "The two charges differ in their bonds, so the distortion and any relaxation energy include that rebonding, which may have a barrier.", "from the edges of amorphous In₂O₃, eV": {"over_valence": 1.38, "under_conduction": 0.65}, "from the edges of amorphous HfO₂, eV": {"over_valence": 1.68, "under_conduction": 3.88}, "at the fixed atoms of charge −2": {"vertical_level_eV": 0.23, "relaxation_energy_eV": 1.15}}}], "U = E(q+1) + E(q−1) − 2E(q), in eV, by q": {"+1": {"HSE06": 0.07, "HISS": 0.1, "TASK": 0.58, "r²SCAN": 0.13}, "0": {"HSE06": 1.33, "HISS": 1.49, "TASK": 0.99, "r²SCAN": 1.06}, "−1": {"HSE06": -0.96, "HISS": -1.11, "TASK": -0.62, "r²SCAN": -0.6}}, "charge_states": [{"charge": "+2", "formation_energy_eV": {"HSE06": -1.14, "HISS": -2.18, "r²SCAN": 0.44}, "in_HSE06": {"net_spin_moment_mu_B": 0, "atoms": [{"atom": "O251", "bonds_angstrom": {"O202": 1.389, "O116": 1.428, "Hf153": 2.408}, "bond_angles_degrees": [68.8, 108.5, 118.6], "iao_charge": 0.01}, {"atom": "In2", "bonds_angstrom": {"O54": 2.102, "O67": 2.134, "O223": 2.144, "O73": 2.262, "O122": 2.313, "O216": 2.363}, "iao_charge": 1.26, "iao_charge_in_the_clean_stack": 1.25}, {"atom": "O79", "bonds_angstrom": {"In8": 2.1, "In48": 2.118, "In4": 2.174}, "bond_angles_degrees": [96.8, 102.1, 131.4], "iao_charge": -0.81, "iao_charge_in_the_clean_stack": -0.79}, {"atom": "In7", "bonds_angstrom": {"O85": 2.109, "O84": 2.138, "O115": 2.141, "O121": 2.225, "O88": 2.242}, "iao_charge": 1.26, "iao_charge_in_the_clean_stack": 1.23}, {"atom": "O61", "bonds_angstrom": {"In5": 2.033, "In24": 2.115, "In12": 2.187}, "bond_angles_degrees": [99.2, 113.8, 133.3], "iao_charge": -0.82, "iao_charge_in_the_clean_stack": -0.83}, {"atom": "In8", "bonds_angstrom": {"O57": 2.072, "O79": 2.1, "O112": 2.194, "O64": 2.229, "O96": 2.254}, "iao_charge": 1.23, "iao_charge_in_the_clean_stack": 1.21}, {"atom": "O115", "bonds_angstrom": {"In18": 2.084, "In7": 2.141, "In1": 2.245}, "bond_angles_degrees": [93.4, 117.4, 135.4], "iao_charge": -0.82, "iao_charge_in_the_clean_stack": -0.81}, {"atom": "O239", "bonds_angstrom": {"In11": 2.068, "In5": 2.117, "In44": 2.16}, "bond_angles_degrees": [96.8, 118.0, 118.9], "iao_charge": -0.84, "iao_charge_in_the_clean_stack": -0.82}], "new_bonds_angstrom": {"In2–O216": 2.36, "In8–O64": 2.23, "In17–O57": 2.46, "In38–O225": 2.46, "O116–O251": 1.43, "Hf153–O251": 2.41, "O202–O251": 1.39}, "broken_bonds_angstrom": {"In2–O79": 2.91, "In7–O61": 3.1, "In8–O115": 2.71, "In8–O239": 3.25, "In17–O126": 2.79, "In24–O202": 2.67, "In46–O225": 3.32}, "largest_move_of_a_host_atom_angstrom": {"within 5 Å": 0.69, "beyond": 0.84}, "included_correction_for_periodic_images_eV": 0.08, "near_atoms_angstrom": {"O191": [-1.12, 0.34, 0.43], "Hf145": [0.17, -0.11, 2.01], "O251": [1.71, 1.38, -0.4], "O68": [2.14, -0.61, 0.92], "In38": [-1.8, 1.73, -1.03], "O202": [2.13, 0.82, -1.6], "In31": [-2.48, -1.26, 0.62], "O224": [-0.86, -1.96, 1.89], "O231": [1.21, 1.87, 2.01], "O237": [-1.5, -2.58, -0.64], "O173": [-1.23, 0.58, -2.76], "In24": [2.47, -1.74, -0.9], "O89": [-0.22, 3.03, -1.04], "In5": [0.72, 0.21, -3.18], "O116": [2.34, 2.65, -0.25], "O61": [1.56, -1.6, -2.8], "O207": [-1.09, 0.44, 3.43], "Hf139": [-0.22, -3.63, 0.62], "O107": [1.24, -3.46, -0.89], "Hf153": [3.24, 1.38, 1.46], "In12": [0.84, -3.66, -3.0], "In18": [3.91, 2.06, -1.91], "O239": [1.8, 1.63, -4.32], "O84": [4.25, -1.37, -2.19], "In1": [-4.15, 2.12, -3.06], "In44": [1.4, 3.72, -3.98], "O112": [3.28, 3.74, -2.94], "In7": [4.16, -0.7, -4.22], "O115": [4.85, 1.22, -3.57], "In11": [1.38, 0.82, -6.18], "O121": [2.78, -0.83, -5.96], "O88": [4.98, -2.76, -4.54], "O57": [-4.98, 3.93, -3.66], "In8": [4.36, 3.56, -4.84], "O96": [2.49, 4.59, -5.56], "In4": [-4.33, 1.02, -6.67], "O85": [-5.48, -0.51, -5.83], "O223": [2.03, 1.78, -7.89], "O79": [5.15, 2.56, -6.51], "O64": [5.14, 5.45, -5.71], "In48": [-4.87, 4.24, -7.36], "O73": [1.67, 4.41, -8.78], "In2": [3.48, 3.06, -8.83], "O54": [3.54, 1.34, -10.05], "O67": [4.52, 4.89, -8.5], "O122": [-5.26, 2.81, -9.27], "O216": [3.53, 3.98, -11.01]}}, "change of HSE06's formation energy in a cell of twice the area, eV": 0.11, "higher_forms_without_the_electronic_search": {"HSE06": [{"eV_higher": 0.09, "net_spin_moment_mu_B": 0, "new_bonds_angstrom": {"In2–O216": 2.3, "In8–O64": 2.24, "In17–O57": 2.34, "In38–O126": 2.24, "In38–O225": 2.29, "In48–O122": 2.35, "O89–O251": 1.44, "O202–O251": 1.38}, "broken_bonds_angstrom": {"In2–O79": 3.08, "In8–O115": 2.58, "In8–O239": 3.17, "In17–O126": 2.81, "In21–O89": 2.89, "In24–O202": 2.88, "In46–O225": 3.52, "O129–Hf147": 2.99}}], "r²SCAN": [{"eV_higher": 0.08, "net_spin_moment_mu_B": 0, "new_bonds_angstrom": {"In2–O216": 2.32, "In8–O64": 2.3, "In17–O57": 2.4, "In38–O225": 2.3, "In48–O122": 2.41, "O89–O251": 1.48, "Hf139–O250": 2.65, "O202–O251": 1.41}, "broken_bonds_angstrom": {"In2–O79": 3.01, "In8–O239": 3.1, "In17–O126": 2.82, "In21–O89": 2.89, "In24–O202": 2.75, "In46–O225": 3.49}}, {"eV_higher": 0.16, "net_spin_moment_mu_B": 0, "new_bonds_angstrom": {"In2–O216": 2.35, "In8–O64": 2.27, "In17–O57": 2.41, "In38–O225": 2.3, "In48–O122": 2.39, "O68–O251": 1.46, "Hf138–O215": 2.65, "Hf153–O251": 2.45, "O202–O251": 1.43}, "broken_bonds_angstrom": {"In2–O79": 2.9, "In8–O115": 2.63, "In8–O239": 3.26, "In46–O225": 3.39, "O68–Hf153": 3.05, "O129–Hf147": 2.98}}]}}, {"charge": "+1", "formation_energy_eV": {"HSE06": -0.2, "HISS": -0.85, "r²SCAN": 0.54}, "in_HSE06": {"net_spin_moment_mu_B": 1, "atoms": [{"atom": "O251", "bonds_angstrom": {"O191": 1.299, "Hf145": 2.207}, "bond_angles_degrees": [107.6], "iao_charge": -0.17}, {"atom": "O191", "bonds_angstrom": {"O251": 1.299, "In38": 2.231, "In31": 2.347}, "bond_angles_degrees": [103.4, 118.8, 131.5], "iao_charge": -0.21, "iao_charge_in_the_clean_stack": -0.83}, {"atom": "In46", "bonds_angstrom": {"O120": 2.054, "O97": 2.061, "O64": 2.089, "O57": 2.122, "O226": 2.153}, "iao_charge": 1.23, "iao_charge_in_the_clean_stack": 1.23}, {"atom": "O225", "bonds_angstrom": {"In17": 2.158, "In38": 2.183, "In21": 2.203, "In1": 2.421}, "bond_angles_degrees": [83.5, 87.0, 89.1, 109.7, 116.9, 163.3], "iao_charge": -0.82, "iao_charge_in_the_clean_stack": -0.82}, {"atom": "O129", "bonds_angstrom": {"Hf169": 2.044, "Hf166": 2.093, "Hf131": 2.158}, "bond_angles_degrees": [103.4, 104.5, 118.5], "iao_charge": -0.77, "iao_charge_in_the_clean_stack": -0.78}, {"atom": "Hf147", "bonds_angstrom": {"O190": 2.015, "O203": 2.076, "O174": 2.111, "O201": 2.141, "O102": 2.153, "O185": 2.262}, "iao_charge": 1.65, "iao_charge_in_the_clean_stack": 1.64}, {"atom": "Hf145", "bonds_angstrom": {"O204": 1.957, "O207": 1.976, "O224": 2.041, "O231": 2.193, "O251": 2.207, "O68": 2.246}, "iao_charge": 1.56, "iao_charge_in_the_clean_stack": 1.61}, {"atom": "Hf149", "bonds_angstrom": {"O243": 1.992, "O93": 1.997, "O190": 2.039, "O218": 2.052, "O95": 2.09}, "iao_charge": 1.55, "iao_charge_in_the_clean_stack": 1.56}], "new_bonds_angstrom": {"In38–O225": 2.18, "Hf145–O251": 2.21, "O191–O251": 1.3}, "broken_bonds_angstrom": {"In46–O225": 3.1, "O129–Hf147": 3.03, "Hf145–O191": 2.88, "Hf149–O224": 2.9}, "largest_move_of_a_host_atom_angstrom": {"within 5 Å": 0.68, "beyond": 0.58}, "hirshfeld_spins": {"O251": 0.49, "O191": 0.43}, "hyperfine_couplings_MHz": [{"atom": "O251", "isotope": "O-17", "isotropic": -46.6, "principal_values": [-233.3, 44.8, 48.7]}, {"atom": "O191", "isotope": "O-17", "isotropic": -45.6, "principal_values": [-207.9, 33.0, 37.9]}, {"atom": "In31", "isotope": "In-115", "isotropic": -24.8, "principal_values": [-26.9, -25.8, -21.8]}, {"atom": "O231", "isotope": "O-17", "isotropic": -5.6, "principal_values": [-11.4, -2.7, -2.6]}], "localised_orbitals": [{"eV": 2.31, "spin": "down", "filling": 0.0, "share_on_the_near_atoms": 0.96, "largest_shares": {"O251": 0.47, "O191": 0.41}}], "included_correction_for_periodic_images_eV": 0.04, "near_atoms_angstrom": {"O251": [-0.15, 0.58, 0.16], "O191": [-1.44, 0.54, 0.07], "Hf145": [0.4, -0.11, 2.19], "O224": [-0.72, -1.73, 1.68], "O68": [2.33, -0.36, 1.06], "O202": [2.08, 0.45, -1.66], "In31": [-2.57, -1.4, 0.76], "In24": [2.55, -1.41, -0.85], "O237": [-1.64, -2.58, -0.62], "O231": [1.26, 1.91, 2.14], "In38": [-1.9, 2.02, -1.53], "O173": [-1.12, 0.63, -2.92], "O107": [1.17, -2.94, -0.97], "O89": [-0.21, 3.13, -1.12], "In5": [0.85, 0.16, -3.26], "Hf139": [-0.17, -3.54, 0.52], "O207": [-0.96, 0.51, 3.48], "O204": [1.67, -0.99, 3.38], "Hf166": [3.57, -1.55, 2.44], "O218": [-2.97, -1.26, 3.55], "O174": [4.14, -2.48, 0.69], "O190": [-3.67, -2.97, 1.61], "O243": [-1.44, -4.39, 2.12], "Hf149": [-2.58, -3.26, 3.3], "O185": [-4.49, -2.67, -0.98], "O225": [-2.85, 3.74, -2.47], "In21": [-0.98, 4.87, -2.23], "Hf131": [-4.58, 0.01, 3.31], "In1": [-4.51, 2.11, -3.15], "O95": [-1.56, -2.68, 5.04], "O203": [-3.82, -5.3, 0.37], "Hf147": [-5.27, -3.87, 0.77], "O129": [-5.48, -1.94, 3.1], "In17": [-4.43, 4.71, -1.36], "O120": [-4.14, -4.64, -2.79], "O102": [4.85, -4.94, -0.88], "O93": [-4.15, -4.27, 4.02], "O201": [4.6, -5.18, 2.03], "O226": [-3.11, -3.95, -5.69], "O57": [-5.28, 3.8, -4.01], "Hf169": [5.23, -3.06, 4.78], "O97": [-3.22, 4.35, -6.06], "In46": [-4.18, -5.5, -4.65], "O64": [5.24, -5.32, -6.0]}}, "higher_forms_without_the_electronic_search": {"HSE06": [{"eV_higher": 0.07, "net_spin_moment_mu_B": 1, "new_bonds_angstrom": {"In24–O251": 2.2, "O107–O251": 1.3, "Hf139–O251": 2.28}, "broken_bonds_angstrom": {"In7–O61": 2.93, "In24–O107": 2.91}}], "r²SCAN": [{"eV_higher": 0.46, "net_spin_moment_mu_B": 1, "new_bonds_angstrom": {"O202–O251": 1.36}, "broken_bonds_angstrom": {"In24–O202": 2.56}}]}}, {"charge": "0", "formation_energy_eV": {"HSE06": 0.8, "HISS": 0.59, "r²SCAN": 0.77}, "in_HSE06": {"net_spin_moment_mu_B": 0, "atoms": [{"atom": "O251", "bonds_angstrom": {"O191": 1.453, "Hf145": 2.037}, "bond_angles_degrees": [84.1], "iao_charge": -0.42}, {"atom": "In2", "bonds_angstrom": {"O54": 2.099, "O67": 2.114, "O223": 2.137, "O73": 2.246, "O216": 2.357, "O122": 2.359}, "iao_charge": 1.26, "iao_charge_in_the_clean_stack": 1.25}, {"atom": "O79", "bonds_angstrom": {"In8": 2.096, "In48": 2.114, "In4": 2.16}, "bond_angles_degrees": [99.3, 103.5, 126.7], "iao_charge": -0.82, "iao_charge_in_the_clean_stack": -0.79}, {"atom": "In8", "bonds_angstrom": {"O57": 2.082, "O79": 2.096, "O112": 2.164, "O96": 2.31, "O64": 2.336}, "iao_charge": 1.23, "iao_charge_in_the_clean_stack": 1.21}, {"atom": "O115", "bonds_angstrom": {"In1": 2.176, "In7": 2.197, "In18": 2.2}, "bond_angles_degrees": [94.7, 110.9, 134.0], "iao_charge": -0.81, "iao_charge_in_the_clean_stack": -0.81}, {"atom": "O239", "bonds_angstrom": {"In11": 2.043, "In44": 2.13, "In5": 2.139}, "bond_angles_degrees": [96.2, 117.9, 124.7], "iao_charge": -0.84, "iao_charge_in_the_clean_stack": -0.82}, {"atom": "In13", "bonds_angstrom": {"O60": 2.063, "O84": 2.084, "O185": 2.089, "O56": 2.11, "O174": 2.271}, "iao_charge": 1.18, "iao_charge_in_the_clean_stack": 1.19}, {"atom": "O90", "bonds_angstrom": {"In1": 2.106, "In38": 2.203, "Hf146": 2.256}, "bond_angles_degrees": [92.8, 93.1, 107.2], "iao_charge": -0.83, "iao_charge_in_the_clean_stack": -0.81}], "new_bonds_angstrom": {"In2–O216": 2.36, "In8–O64": 2.34, "In13–O174": 2.27, "In17–O57": 2.44, "In38–O225": 2.25, "Hf145–O251": 2.04, "O191–O251": 1.45}, "broken_bonds_angstrom": {"In2–O79": 2.95, "In8–O115": 2.53, "In8–O239": 3.08, "In13–O90": 2.59, "In24–O174": 2.82, "In46–O225": 3.27, "O129–Hf147": 3.14}, "largest_move_of_a_host_atom_angstrom": {"within 5 Å": 0.37, "beyond": 0.62}, "localised_orbitals": [{"eV": 0.18, "spin": "both", "filling": 1.0, "share_on_the_near_atoms": 0.59, "largest_shares": {"O251": 0.25, "O191": 0.15, "O202": 0.1, "O126": 0.08}}], "included_correction_for_periodic_images_eV": -0.01, "near_atoms_angstrom": {"O251": [0.0, 0.0, 0.0], "O191": [-1.34, 0.42, 0.37], "Hf145": [0.3, -0.12, 2.01], "O68": [2.35, -0.42, 1.0], "O202": [2.13, 0.54, -1.76], "O224": [-0.91, -1.93, 1.88], "In24": [2.34, -1.36, -0.99], "In38": [-1.84, 1.84, -1.25], "In31": [-2.56, -1.36, 0.62], "O231": [1.24, 1.89, 2.08], "O237": [-1.6, -2.64, -0.63], "O173": [-1.18, 0.58, -2.86], "O89": [-0.15, 3.01, -1.07], "In5": [0.78, 0.21, -3.23], "O107": [1.16, -3.05, -0.97], "O207": [-1.02, 0.5, 3.44], "Hf139": [-0.19, -3.61, 0.56], "O90": [-3.78, 0.81, -1.36], "O56": [-4.23, -0.23, 1.04], "In18": [3.64, 1.93, -1.76], "O60": [4.55, 0.84, -0.13], "O84": [4.25, -1.49, -2.06], "Hf146": [-4.57, 1.86, 0.48], "O174": [4.32, -2.44, 0.7], "O239": [1.71, 1.69, -4.46], "O185": [-4.47, -2.71, -0.99], "In13": [-5.48, -0.94, -0.5], "In44": [1.35, 3.74, -4.0], "O112": [3.21, 3.63, -2.93], "In1": [-4.4, 1.94, -3.03], "In7": [3.86, -0.81, -4.11], "O115": [4.63, 1.17, -3.57], "In11": [1.27, 0.81, -6.25], "In8": [4.28, 3.36, -4.79], "O57": [-5.0, 3.82, -3.7], "O96": [2.47, 4.54, -5.59], "In4": [-4.42, 0.94, -6.62], "O223": [1.91, 1.83, -7.95], "O79": [5.07, 2.48, -6.52], "O64": [5.1, 5.34, -5.71], "In48": [-4.95, 4.17, -7.35], "In2": [3.37, 3.09, -8.86], "O73": [1.58, 4.45, -8.79], "O54": [3.47, 1.37, -10.05], "O67": [4.45, 4.87, -8.5], "O122": [-5.33, 2.82, -9.29], "O216": [3.45, 4.02, -11.02]}}, "higher_forms_without_the_electronic_search": {"r²SCAN": [{"eV_higher": 0.11, "net_spin_moment_mu_B": 0, "new_bonds_angstrom": {"In24–O251": 2.08, "O107–O251": 1.48, "Hf139–O251": 2.23}, "broken_bonds_angstrom": {"In24–O107": 2.77}}, {"eV_higher": 0.36, "net_spin_moment_mu_B": 0, "new_bonds_angstrom": {"In13–O237": 2.21, "In16–O184": 2.38, "In24–O251": 2.14, "In29–O116": 2.36, "In34–O64": 2.46, "O107–O251": 1.49, "Hf138–O227": 2.46, "Hf139–O250": 2.08, "Hf139–O251": 2.2, "Hf141–O174": 2.14}, "broken_bonds_angstrom": {"In3–O185": 3.29, "In7–O61": 2.98, "In24–O107": 3.12, "In24–O174": 3.21, "In34–O86": 2.95, "In42–O81": 2.78, "O98–Hf169": 2.9, "Hf139–O237": 4.56, "Hf142–O250": 3.11, "Hf166–O197": 3.28}}, {"eV_higher": 0.4, "net_spin_moment_mu_B": 0, "new_bonds_angstrom": {"In13–O174": 2.17, "In24–O251": 2.15, "O68–O251": 1.47, "Hf145–O251": 2.12}, "broken_bonds_angstrom": {"In13–O90": 3.06, "In24–O174": 3.14, "O68–Hf145": 2.87, "O129–Hf147": 3.15, "Hf166–O197": 2.91}}, {"eV_higher": 0.72, "net_spin_moment_mu_B": 0, "new_bonds_angstrom": {"In38–O251": 2.26, "Hf145–O251": 2.42, "O202–O251": 1.52}}, {"eV_higher": 0.76, "net_spin_moment_mu_B": 0, "new_bonds_angstrom": {"In5–O251": 2.26, "In24–O251": 2.41, "In38–O251": 2.5, "O202–O251": 1.53}}, {"eV_higher": 1.11, "net_spin_moment_mu_B": 2, "new_bonds_angstrom": {"In13–O174": 2.18, "In24–O251": 2.14, "Hf139–O251": 2.27, "Hf145–O251": 2.14}, "broken_bonds_angstrom": {"In13–O90": 2.94, "In24–O174": 2.96, "O98–Hf169": 2.92, "O129–Hf147": 3.17, "Hf166–O197": 2.99}}]}}, {"charge": "−1", "formation_energy_eV": {"HSE06": 3.14, "HISS": 3.51, "r²SCAN": 2.07}, "in_HSE06": {"net_spin_moment_mu_B": 1, "atoms": [{"atom": "O251", "bonds_angstrom": {"Hf145": 2.074, "In38": 2.229, "In24": 2.38}, "bond_angles_degrees": [110.0, 116.0, 131.2], "iao_charge": -0.63}, {"atom": "O191", "bonds_angstrom": {"In31": 2.119, "In38": 2.123, "Hf145": 2.199}, "bond_angles_degrees": [102.6, 104.9, 115.3], "iao_charge": -0.65, "iao_charge_in_the_clean_stack": -0.83}, {"atom": "In13", "bonds_angstrom": {"O60": 2.057, "O84": 2.071, "O56": 2.083, "O185": 2.099, "O174": 2.142}, "iao_charge": 1.18, "iao_charge_in_the_clean_stack": 1.19}, {"atom": "O90", "bonds_angstrom": {"In1": 2.108, "In38": 2.133, "Hf146": 2.198}, "bond_angles_degrees": [106.5, 109.7, 113.6], "iao_charge": -0.84, "iao_charge_in_the_clean_stack": -0.81}, {"atom": "In24", "bonds_angstrom": {"O107": 2.059, "O202": 2.072, "O68": 2.211, "O84": 2.213, "O251": 2.38, "O61": 2.417}, "iao_charge": 1.22, "iao_charge_in_the_clean_stack": 1.22}, {"atom": "O174", "bonds_angstrom": {"Hf166": 2.079, "Hf147": 2.105, "In13": 2.142}, "bond_angles_degrees": [96.3, 105.2, 128.6], "iao_charge": -0.81, "iao_charge_in_the_clean_stack": -0.8}, {"atom": "O129", "bonds_angstrom": {"Hf169": 1.995, "Hf131": 2.112, "Hf166": 2.135}, "bond_angles_degrees": [105.6, 109.1, 125.3], "iao_charge": -0.75, "iao_charge_in_the_clean_stack": -0.78}, {"atom": "Hf147", "bonds_angstrom": {"O190": 2.004, "O203": 2.006, "O174": 2.105, "O201": 2.127, "O102": 2.191, "O185": 2.232}, "iao_charge": 1.62, "iao_charge_in_the_clean_stack": 1.64}], "new_bonds_angstrom": {"In13–O174": 2.14, "In24–O251": 2.38, "In38–O251": 2.23, "Hf145–O251": 2.07}, "broken_bonds_angstrom": {"In13–O90": 3.28, "In24–O174": 3.16, "O129–Hf147": 3.19}, "largest_move_of_a_host_atom_angstrom": {"within 5 Å": 0.73, "beyond": 0.84}, "hirshfeld_spins": {"O251": 0.48, "O191": 0.44}, "hyperfine_couplings_MHz": [{"atom": "O251", "isotope": "O-17", "isotropic": -51.1, "principal_values": [-219.7, 33.1, 33.4]}, {"atom": "O191", "isotope": "O-17", "isotropic": -38.8, "principal_values": [-195.6, 39.3, 40.0]}, {"atom": "In24", "isotope": "In-115", "isotropic": -114.7, "principal_values": [-123.5, -121.1, -99.5]}, {"atom": "O68", "isotope": "O-17", "isotropic": -11.1, "principal_values": [-20.5, -6.4, -6.3]}], "localised_orbitals": [{"eV": 3.12, "spin": "down", "filling": 0.0, "share_on_the_near_atoms": 0.72, "largest_shares": {"O251": 0.32, "O191": 0.3}}], "included_correction_for_periodic_images_eV": 0.04, "near_atoms_angstrom": {"O251": [0.1, -0.15, -0.16], "Hf145": [0.19, -0.06, 1.91], "O191": [-1.65, 0.52, 0.85], "In38": [-1.36, 1.22, -1.14], "O68": [2.37, -0.34, 0.97], "In24": [2.03, -1.24, -1.01], "O202": [2.04, 0.63, -1.9], "O224": [-0.97, -1.94, 1.88], "In31": [-2.66, -1.33, 0.63], "O231": [1.2, 1.95, 2.0], "O89": [-0.33, 2.97, -1.01], "O237": [-1.71, -2.62, -0.63], "O173": [-1.04, 0.37, -2.99], "O107": [1.06, -3.06, -0.99], "Hf139": [-0.26, -3.58, 0.56], "In5": [0.9, 0.18, -3.52], "O207": [-1.0, 0.54, 3.49], "O90": [-3.48, 1.06, -1.39], "O61": [1.85, -1.69, -3.38], "O56": [-4.34, -0.2, 0.98], "Hf166": [3.45, -1.46, 2.51], "O60": [4.58, 0.93, -0.19], "O84": [4.04, -1.53, -1.91], "Hf146": [-4.5, 1.9, 0.37], "O190": [-3.71, -2.86, 1.66], "O174": [4.23, -2.49, 0.88], "In13": [5.23, -1.02, -0.3], "O185": [-4.61, -2.66, -0.9], "In1": [-4.21, 2.12, -3.06], "Hf131": [-4.63, 0.07, 3.29], "O203": [-3.7, -5.11, 0.32], "O129": [5.42, -1.82, 3.23], "Hf147": [-5.22, -3.91, 0.85], "O102": [4.82, -5.02, -0.78], "O201": [4.63, -5.17, 2.12], "Hf169": [5.34, -3.12, 4.75]}}, "higher_forms_without_the_electronic_search": {"r²SCAN": [{"eV_higher": 0.15, "net_spin_moment_mu_B": 1, "new_bonds_angstrom": {"In13–O174": 2.16, "In24–O251": 2.33, "In38–O251": 2.2, "Hf144–O180": 2.48, "Hf144–O235": 2.11, "Hf145–O251": 2.2, "Hf149–O219": 2.78, "Hf163–O191": 2.19}, "broken_bonds_angstrom": {"In13–O90": 3.16, "In24–O174": 3.1, "O129–Hf147": 3.23, "Hf144–O188": 3.42, "Hf149–O224": 2.86, "Hf163–O210": 2.89, "Hf163–O235": 3.23, "Hf166–O197": 2.96}}]}}, {"charge": "−2", "formation_energy_eV": {"HSE06": 4.53, "HISS": 5.32, "r²SCAN": 2.76}, "in_HSE06": {"net_spin_moment_mu_B": 0, "atoms": [{"atom": "O251", "bonds_angstrom": {"Hf145": 2.037, "In24": 2.056, "Hf139": 2.117}, "bond_angles_degrees": [106.5, 114.3, 124.0], "iao_charge": -0.77}, {"atom": "In13", "bonds_angstrom": {"O60": 2.058, "O56": 2.092, "O84": 2.093, "O185": 2.095, "O174": 2.151}, "iao_charge": 1.19, "iao_charge_in_the_clean_stack": 1.19}, {"atom": "O90", "bonds_angstrom": {"In38": 2.09, "In1": 2.095, "Hf146": 2.222}, "bond_angles_degrees": [103.1, 106.8, 109.3], "iao_charge": -0.84, "iao_charge_in_the_clean_stack": -0.81}, {"atom": "In24", "bonds_angstrom": {"O251": 2.056, "O202": 2.119, "O107": 2.136, "O84": 2.169, "O61": 2.373}, "iao_charge": 1.22, "iao_charge_in_the_clean_stack": 1.22}, {"atom": "O174", "bonds_angstrom": {"Hf166": 2.095, "Hf147": 2.139, "In13": 2.151}, "bond_angles_degrees": [94.4, 106.6, 127.2], "iao_charge": -0.82, "iao_charge_in_the_clean_stack": -0.8}, {"atom": "O98", "bonds_angstrom": {"Hf140": 1.993, "Hf134": 1.997, "Hf166": 2.182}, "bond_angles_degrees": [91.7, 115.2, 152.9], "iao_charge": -0.73, "iao_charge_in_the_clean_stack": -0.76}, {"atom": "Hf169", "bonds_angstrom": {"O212": 1.997, "O129": 1.998, "O186": 2.024, "O93": 2.087, "O183": 2.304, "O124": 2.466}, "iao_charge": 1.53, "iao_charge_in_the_clean_stack": 1.53}, {"atom": "O129", "bonds_angstrom": {"Hf169": 1.998, "Hf166": 2.115, "Hf131": 2.118}, "bond_angles_degrees": [105.1, 110.8, 126.3], "iao_charge": -0.75, "iao_charge_in_the_clean_stack": -0.78}], "new_bonds_angstrom": {"In13–O174": 2.15, "In24–O251": 2.06, "Hf139–O251": 2.12, "Hf145–O251": 2.04}, "broken_bonds_angstrom": {"In13–O90": 3.12, "In24–O174": 2.99, "O98–Hf169": 2.97, "O129–Hf147": 3.19, "Hf166–O197": 3.0}, "largest_move_of_a_host_atom_angstrom": {"within 5 Å": 0.77, "beyond": 0.76}, "localised_orbitals": [{"eV": 0.54, "spin": "both", "filling": 1.0, "share_on_the_near_atoms": 0.86, "largest_shares": {"O251": 0.38, "O191": 0.15, "O107": 0.12}}], "included_correction_for_periodic_images_eV": 0.18, "near_atoms_angstrom": {"O251": [0.43, -1.37, 0.18], "O191": [-1.38, 0.5, 0.62], "Hf145": [0.26, -0.16, 1.8], "In38": [-1.57, 1.43, -1.17], "O68": [2.4, -0.15, 1.12], "O202": [1.97, 0.52, -1.76], "In24": [2.09, -1.46, -1.03], "In31": [-2.57, -1.24, 0.6], "O224": [-1.09, -1.89, 2.02], "O173": [-1.1, 0.34, -2.9], "O231": [1.23, 2.05, 2.02], "O89": [-0.26, 2.96, -1.05], "O237": [-1.78, -2.65, -0.65], "Hf139": [-0.17, -3.37, 0.52], "In5": [0.86, 0.13, -3.41], "O207": [-1.01, 0.51, 3.44], "O107": [1.25, -3.42, -1.05], "O90": [-3.61, 1.04, -1.43], "O61": [1.83, -1.74, -3.37], "O56": [-4.28, -0.16, 0.96], "Hf166": [3.46, -1.36, 2.53], "O60": [4.59, 0.95, -0.18], "O84": [4.06, -1.53, -1.93], "O174": [4.2, -2.4, 0.87], "Hf146": [-4.52, 1.94, 0.39], "In13": [5.28, -0.98, -0.32], "O185": [-4.65, -2.68, -0.92], "Hf134": [1.79, -1.95, 4.95], "Hf131": [-4.61, 0.09, 3.3], "In1": [-4.32, 2.12, -3.07], "O98": [3.44, -0.86, 4.65], "O183": [3.29, -3.19, 3.69], "O129": [5.41, -1.78, 3.24], "Hf147": [-5.23, -3.86, 0.85], "O93": [-4.04, -4.21, 3.95], "Hf140": [4.21, -0.03, 6.29], "Hf169": [5.35, -3.13, 4.71], "O212": [-5.36, -1.78, 6.15], "O186": [4.35, -4.52, 5.8], "O124": [-4.23, -4.18, 6.43]}}, "higher_forms_without_the_electronic_search": {"r²SCAN": [{"eV_higher": 0.21, "net_spin_moment_mu_B": 0, "new_bonds_angstrom": {"In24–O251": 2.14, "In29–O116": 2.42, "In38–O202": 2.29, "In38–O251": 2.29, "In51–O61": 2.3, "Hf139–O251": 2.29, "Hf145–O251": 2.14}, "broken_bonds_angstrom": {"In24–O61": 3.23, "In38–O90": 3.61, "In51–O83": 2.88}}]}}], "to_add_to_HSE06's_formation_energies_eV": {"with O from amorphous HfO₂ that is in equilibrium with the element Hf": 5.2}, "agreement_of_the_functionals": {"formation_energies_of_one_sign": "3 of 5"}, "run_times": ["r²SCAN relaxation in our DFT code, 36 runs (250 to 251 atoms): 114 to 1,782 s each on 16 vCPUs (AMD EPYC, AMD EPYC 9755, Intel Xeon, Intel Xeon 6975P-C).", "search of the defect's forms with the learned potential PET-MAD, 2 runs (251 atoms): 387 to 576 s each on 16 vCPUs (AMD EPYC).", "r²SCAN single point with a search for lower states in our DFT code, 6 runs (250 to 251 atoms): 163 to 435 s each on 32 vCPUs (AMD EPYC, AMD EPYC 9755).", "r²SCAN rough single points on the proposed forms in our DFT code, 8 runs (251 atoms): 151 to 268 s each on 16 vCPUs (AMD EPYC, Intel Xeon).", "r²SCAN relaxation in our DFT code, 3 runs (250 to 251 atoms): 17 to 38 s each on one H100.", "relaxations with a learned potential, and not DFT, 9 runs (251 atoms): 10 to 21 s each on one shared H100.", "HSE06 relaxation in our DFT code (250 atoms): 29 s on one H200.", "HSE06 single point with a search for lower states in our DFT code (250 atoms): 55 s on one H200.", "HSE06 relaxation in our DFT code, 10 runs (251 atoms): 418 to 1,442 s each on 32 vCPUs (AMD EPYC, Intel Xeon).", "HSE06 single point with a search for lower states in our DFT code, 5 runs (251 atoms): 1,700 to 4,788 s each on 32 vCPUs (AMD EPYC, Intel Xeon).", "HISS single point with a search for lower states in our DFT code, 5 runs (251 atoms): 84 to 103 s each on one H100.", "HISS single point with a search for lower states in our DFT code (250 atoms): 83 s on one H200.", "TASK single point with a search for lower states in our DFT code, 5 runs (251 atoms): 17 to 24 s each on one H100.", "TASK single point with a search for lower states in our DFT code (250 atoms): 154 s on 32 vCPUs (AMD EPYC).", "HSE06 single point with a search for lower states in our DFT code, 3 runs (251 atoms): 163 to 317 s each on one H100.", "HSE06 relaxation in our DFT code (500 atoms): 877 s on 60 vCPUs (Intel Xeon).", "HSE06 relaxation in our DFT code, 5 runs (501 atoms): 77 to 193 s each on one H100."]}